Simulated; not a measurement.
{"formula": "Cs2PaPu2Se6", "space_group": "C2/m", "property": "magnetic ordering temperature, exchange couplings and magnons", "method": {"name": "r²SCAN linear response, with a classical Monte Carlo", "program": "The DFT code and UppASD 6.0.2", "known_error": "Our tests had too few crystals with such spins to give its error."}, "notes": ["These values belong to the calculated collinear order, which may well not be the real one, and another order would have others.", "Because of the f moments of Pa and Pu, none of the figures below is given as a value.", "The spins are turned slightly, with all the electrons free to relax, and the energy is mapped on E = −Σ J e·e over pairs of unit vectors, so a positive J favours parallel spins.", "The response is on a k-mesh of 45 points, with 232 empty bands and a smearing of 0.05 eV.", "The Curie–Weiss temperature is much rougher than an ordering temperature, and can have the wrong sign where couplings compete.", "The remaining notes are on the crystal's structure and ground state.", "Few compounds of Pa have been made, so a missing competing phase is likelier than usual.", "A partly filled 5f shell has several states in r²SCAN, and a calculation can end in one that is up to 0.1 eV per atom above the lowest, with another gap and another ranking of the magnetic orders.", "The ground state's moments on protactinium and plutonium are the spins alone, without the orbital moments that spin–orbit coupling brings. The real moments on protactinium and plutonium, and their order, may be quite different, or they may vanish.", "r²SCAN puts the filled 5f levels of protactinium and plutonium too high and the empty ones too low, so the real gap may be much wider than r²SCAN's.", "r²SCAN+rVV10 can choose the wrong magnetic order, or give one to a crystal that really has none."], "caution": "Some of these results are doubtful; see the notes after them.", "values": {"neel_temperature_K": null}, "structure": {"cell": {"a": 7.412, "b": 12.733, "c": 8.799, "beta": 106.48}, "sites": [["Cs", "4g", 0, 0.1688, 0], ["Pa", "2c", 0, 0, 0.5], ["Pu", "4h", 0, 0.3337, 0.5], ["Se", "4i", 0.2632, 0, 0.3154], ["Se", "8j", 0.2259, 0.1634, 0.6851]], "relaxed_in": "r²SCAN+rVV10", "starting_structure": "a calculated one from the Alexandria database"}, "ground_state": {"method": "r²SCAN+rVV10", "program": "dft", "energy_above_hull_meV_per_atom": 10, "magnetic_order": "antiferromagnetic"}, "notes_on_the_results": {"notes": ["In this calculation it is an insulator, with a gap of 0.15 eV. That is judged on a k-mesh, between whose points so narrow a gap may close. Its spins are Pa 0.99 and Pu 4.99 μB, with what they induce around them. Spin–orbit coupling is left out, and the functional describes the f moments of Pa and Pu badly, so what follows may be far from the truth.", "The chief couplings in meV, each with the first atom's number of such neighbours and how their spins lie: Pu–Pu +4.97 (0.5 at 4.24 Å, parallel), +0.36 (0.5 at 4.24 Å, parallel), +4.44 (2 at 4.28 Å, opposed), −0.11 (4 at 7.37 Å, opposed); Pa–Pu +3.52 (1 at 4.25 Å, opposed), +1.06 (1 at 4.25 Å, opposed), +2.67 (4 at 4.27 Å, parallel); Pa–Pa +0.36 (4 at 7.37 Å, opposed). They are chosen by strength, number and nearness, and the strongest left out is Pa–Pa +0.28 (1 at 7.41 Å, parallel), +0.12 (1 at 7.41 Å, parallel).", "All of one atom's couplings add up to: Pa +4.98, Pu −3.11 meV. In such a sum each counts as positive where it favours this order. The model fades them out between 7 and 14 Å, and each sum is of the faded ones, though the chief couplings are given whole. Pairs that the crystal's symmetry relates have different couplings in this order, which no Heisenberg model on a rigid lattice would give. The couplings are therefore averaged, and then add up to: Pa +4.98, Pu −3.11 meV. In the model, parallel spins lie 9.2 meV per spin below this order, with the structure held.", "Cooled in UppASD, the model ends in another collinear order, 9.2 meV per spin below this order. In that state the Pa–Pu pairs at 4.25 Å that are opposed in this order have a mean cosine of +1.00, and the Pu–Pu pairs at 4.28 Å that are opposed in this order have a mean cosine of +1.00. That is for the averaged couplings. With those that were calculated, a small turn lowers this order's energy markedly, so a canted state or another order may lie lower.", "In a classical Monte Carlo (UppASD) the cooled state orders at 34 K, against 70 K in mean field. That state isn't the collinear order that was calculated. Couplings from small turns may not hold so far from the calculated order, so they suggest only that turning some spins would lower it. In one direction its order has next to no stiffness, since its layers or chains are hardly coupled or since couplings cancel, and a lone layer or chain of such spins never quite orders. So the Monte Carlo's figure is only an estimate: the temperature at which the order spreads across the finite sample that was simulated, or across one of its layers. Whether and where the real crystal orders would depend on its anisotropy and on quantum fluctuations, which are left out. The Curie–Weiss temperature is +53 K for these classical spins.", "In our tests this response put near neighbours' couplings up to about 4 meV too far in favour of the order that it started from. With couplings as weak as these, that can decide whether the order is stable, and raise its temperature and its magnons' energies and speeds.", "With the same couplings, quantum spins that all had one S would have mean-field and Curie–Weiss temperatures (S + 1)/S times as large as these classical ones. But the model's moments differ in size, and if the real spins do too, no such factor holds.", "The remaining notes are on the crystal's structure and ground state.", "The ground state's band edges weren't searched for again with spin–orbit coupling, so its gap with that may be too wide."]}, "run_times": {"this_property": ["r²SCAN single point (22 atoms, 24 k-points, spin-polarised, light settings): 53 s on 16 vCPUs (Intel Xeon).", "r²SCAN single point with exchange couplings (22 atoms, 45 k-points, spin-polarised): 23 min on 32 vCPUs (Intel Xeon).", "UppASD, classical Heisenberg Monte Carlo temperature scan with the model's ground state (6 spins and 270 couplings per cell, supercells of some thousands of spins): 92 s on 16 vCPUs (AMD EPYC).", "Together these used 13 vCPU-hours."]}}